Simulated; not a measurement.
{"formula": "FeCo3Al4", "space_group": "P4/mmm", "property": "relaxed structure and formation energy", "method": {"name": "r²SCAN", "program": "dft", "known_error": "On magnetic metals in our tests, it missed measured formation enthalpies by 0.08 eV per atom and volumes by 2% on average. Its competing phases and elements may have used one too. Put on one zero, their energies agreed within 0.13 meV per atom in nine of ten, but about one magnetic run in fifty ended in another state."}, "notes": ["A learned potential took the relaxation's first steps, and DFT finished it. No distortion of lower symmetry was looked for, except any that an order of spins or orbitals brings, so the crystal may be unstable against one.", "The hull is built from a list of measured and predicted phases of these elements, in the same method. Most of those were relaxed by a learned potential and then loosely by DFT, which in a few left the potential's cell as it was.", "In our tests the cohesive energies of 22 transition metals missed by 0.4 eV per atom on average, and a compound carries its elements' errors in proportion.", "The states at the Fermi level are averaged over about 0.1 eV.", "A label such as Co1 counts that element's sites, in the structure's order.", "The formation energy is relative to ferromagnetic bcc Fe, ferromagnetic fcc Co (lower in r²SCAN than its usual form) and fcc Al.", "Our list of phases has no other structure of this formula, so none was compared.", "r²SCAN puts the magnetic metals Cr, Fe and Co too low in energy beside many of their compounds, so one that has been made can seem unstable, most of all where that element is among its competing phases. In our tests, the formation energies of CoSb, Co₂P, Zr₂Co, HfCo₂, FeGe, FeSi and Cr₃Si lay about 0.1 to 0.2 eV per atom above measured ones, but those of Pt's alloys with Cr or Fe (CrPt₃, FePt, FePt₃ and Fe₃Pt) lay about as far below.", "r²SCAN can give a metal moments that are too large, or that the real one lacks, and can choose the wrong order."], "values": {"formation_energy_eV_per_atom": -0.455, "energy_above_hull_meV_per_atom": 9, "cohesive_energy_eV_per_atom": 4.61, "band_gap_eV": 0.0, "states_at_fermi_level_per_eV_per_atom": 0.22, "unenhanced_sommerfeld_coefficient_mJ_per_K2_per_mol_of_atoms": 0.52, "density_g_per_cm3": 6.06, "volume_Å3_per_atom": 11.66, "magnetic_order": "antiferromagnetic", "kind_of_order_is_decided_in_this_method": true, "net_moment_μB_per_formula_unit": 0.0, "dimensions_of_bonding": 3, "is_polar": false, "nearest_neighbours_Å": {"Co–Al": 2.45, "Fe–Al": 2.55}, "neighbours": {"Fe": "8 Al at 2.55 Å and 4 Fe at 2.80 Å", "Co1": "8 Al at 2.45 Å and 4 Co at 2.80 Å", "Co2": "8 Al at 2.45 Å and 4 Co at 2.80 Å", "Al1": "4 Co at 2.45 Å, 4 Fe at 2.55 Å and 4 Al at 2.80 Å", "Al2": "8 Co at 2.45 Å and 4 Al at 2.80 Å"}, "shortest_distances_of_other_pairs_Å": {"Fe–Co": 3.07}, "lowest_mixture_of_other_formulas": [{"formula": "CoAl", "space_group": "Pm-3m", "share_of_atoms": 0.75, "formation_energy_eV_per_atom": -0.537, "structure_is_from": "the Materials Project"}, {"formula": "Fe3Al4", "space_group": "C2/m", "share_of_atoms": 0.175, "formation_energy_eV_per_atom": -0.251, "structure_is_by_analogy": true}, {"formula": "Fe2Al", "space_group": "P-3m1", "share_of_atoms": 0.075, "formation_energy_eV_per_atom": -0.227, "structure_is_from": "Alexandria"}], "energy_above_that_mixture_meV_per_atom": 9}, "structure": {"cell": {"a": 2.796, "c": 11.934}, "sites": [["Fe", "1a", 0, 0, 0], ["Co", "1b", 0, 0, 0.5], ["Co", "2g", 0, 0, 0.2575], ["Al", "2h", 0.5, 0.5, 0.1355], ["Al", "2h", 0.5, 0.5, 0.3783]], "relaxed_in": "r²SCAN", "before_relaxation": {"source": "a calculated one from the Alexandria database", "space_group": "P4/mmm", "cell": {"a": 2.854, "c": 11.424}, "sites": [["Fe", "1a", 0, 0, 0], ["Co", "1b", 0, 0, 0.5], ["Co", "2g", 0, 0, 0.2516], ["Al", "2h", 0.5, 0.5, 0.123], ["Al", "2h", 0.5, 0.5, 0.3745]]}}, "notes_on_the_results": {"notes": ["The relaxed crystal is itself among the listed phases, one from Alexandria.", "Its electrons could fill whole bands, but these overlap the next by at least 1.00 eV."]}, "run_times": {"relaxation_and_ground_state": ["The learned potential PET-OMat, first guess at the structure, which DFT may not use (8 atoms): 19 s on 4 vCPUs (Intel Xeon).", "r²SCAN single point, 14 runs: from 8 s (8 atoms, 484 k-points, light settings) to 39 s (16 atoms, 256 k-points, spin-polarised, light settings) on 4 vCPUs (AMD EPYC), summing to 4.8 min.", "r²SCAN single point, 9 runs (spin-polarised): from 10 s (16 atoms, 256 k-points, light settings) to 42 s (32 atoms, 128 k-points, light settings) on 16 vCPUs (AMD EPYC), summing to 2.9 min.", "r²SCAN relaxation, 9 runs (spin-polarised): from 11 s (8 atoms, 392 k-points, 6 steps) to 55 s (32 atoms, 121 k-points, 7 steps) on 16 vCPUs, summing to 3.4 min.", "r²SCAN single point, 2 runs (spin-polarised, light settings): 28 s (16 atoms, 256 k-points) and 45 s (32 atoms, 128 k-points) on 16 vCPUs (AMD EPYC).", "r²SCAN single point, 2 runs (8 atoms, spin-polarised, light settings): 2.5 min (484 k-points) and 4.1 min (512 k-points) on 4 vCPUs (AMD EPYC).", "r²SCAN single point with band energies (16 atoms, 486 k-points, bands at 126 k-points, spin-polarised): 21 s on 16 vCPUs (AMD EPYC).", "Together these used 2.9 vCPU-hours."]}}